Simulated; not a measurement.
{"film": "ZrAl3", "face": "D0₂₃-ZrAl₃(110)", "precursor": "ZrCp2Cl2", "co_reactants": ["Al(C2H5)3"], "abbreviations": {"CpH": "cyclopentadiene, C5H6", "Cp": "cyclopentadienyl, C5H5"}, "about": "A calculated cycle of thermal atomic layer deposition (ALD), in growth on one face of the film itself, so it says nothing of nucleation on another material. Its values are calculated, and use a measurement only where they say so. The precursor and the process may never have been tried, and volatility wasn't calculated. * marks an adsorbed species, (g) a gas and (s) a solid. Formulas show which atoms are joined, and no multiple bonds.", "caveat": "In rev-vdW-DF2's tests of this slab with Cl, CO and an adatom, a finer k-mesh than the energies' moved an energy of adsorption by up to 0.03 eV (1.9%), a wider cell (where the site was the same) by 0.01 eV (0.7%), and more held layers by 0.05 eV (3.6%), where the percentages are of those energies' mean size. The film is taken to be this form of the crystal, though it may grow in another, or be amorphous.", "series": ["Thermal ALD on D0₂₃-ZrAl₃(110) with Al(C2H5)3, in which the metal's precursor changes", "Thermal ALD on D0₂₃-ZrAl₃(110) from ZrCp2Cl2, in which the co-reactant changes", "Thermal ALD from ZrCp2Cl2 and Al(C2H5)3, in which the film or its face changes"], "conditions": "ZrCp2Cl2 at 10 Pa for 2 s, then Al(C2H5)3 at 100 Pa for 10 s, each followed by 5 s in vacuum. Single Al(C2H5)3 units are in equilibrium with larger molecules, which are taken to land as such units with no barrier.", "method": {"slab": "The slab was cut from the crystal at rev-vdW-DF2's lattice (a = 4.007, c = 17.296 Å), and is 8.6 Å thick, with its lowest 57% of atoms held and Al outermost. In rev-vdW-DF2 it had the lowest surface energy of 26 endings of 5 low-index faces that aren't polar, each in its smallest cell, at chemical potentials midway between those of the film's equilibria with its two neighbouring solids.", "dft": "Plane-wave PAW DFT in our DFT code. Each adsorbed fragment and each step was calculated alone on a slab about 11 to 14 Å wide. Learned potentials proposed poses and paths, and rev-vdW-DF2 gave the structures and the adsorbates' harmonic vibrations. r²SCAN+rVV10, optB88-vdW and RPBE are single points on those. optB88-vdW is close kin to rev-vdW-DF2, so their agreement shows little. RPBE has no dispersion, and can leave a molecule unbound on those structures, which acts as a false barrier to its landing, so its kinetics means little for bulky precursors.", "network": "The steps were listed by rule: the loss of each ligand, the scissions of small fragments, chosen transfers of H and of ligands, and the ways to volatile products. A step outside that list may be faster. A metal complex or silane that any of our cycles doses is taken only in the pose in which it lands, even where a step makes it on the face. Some have a form that is lower by 0.2 to about 2 eV, so such a step can be far too slow. A larger ligand breaks down only by the one or two routes that a rough search with the learned potential PET-MAD found easiest, and takes H in one order. That choice matters: for one Ru precursor, adding other cycles' carbon fragments cut the growth 7 to 600 times, and the precursor's own deposition thousands of times. The co-reactant by itself runs on all this cycle's steps, which depend on the precursor's ligands, so its own deposit, and whether growth counts as self-limited, can differ greatly between cycles on one face.", "rates": "Harmonic transition-state theory, on the adsorbates' own modes less a saddle's lowest, with those under 50 cm⁻¹ raised to that, and ideal gases with their full entropy. There's no tunnelling, and equivalent paths count once. Diffusion and a molecule's landing in its adsorbed state are assumed to have no barrier. An atom joins or leaves a solid, with no barrier, as a bare adatom. On a flat face a lone one usually lies well above the solid, so the last ligand may leave more easily at a real step or island. A metal atom can also do so with one of the face's O, as at a kink, and in a further run with one halogen. Either can give etching, which may or may not be real. Where DFT's layers of a compound film's own elements, or of Al or Zn, gather into islands, atoms also pass straight between those and the solids, which can speed etching as well as growth, though a step's values are a lone adatom's. Other atoms first have to leave theirs.", "simulation": "Our own mean-field rate equations, with 15 sites a nm² and nothing fitted to measurements, ran from the clean face for up to 100 cycles. Residues can go on building up for thousands, so even a growth that isn't marked as still changing may later fall, or stop. By-products never return, one with a metal, Si or B but no C or H leaves no faster than its vapour pressure in that functional allows (where it isn't also a reactant, and the calculated solids and 100 Pa of O2 can make it up; RPBE's is often many powers of ten above the others', and can give false etching), and the face keeps its structure. In a cycle, residues stay on top and block the face, and a solid that their chemical potentials favour is only noted. The precursor was also run by itself, on the steps that all its cycles on this face share, and once more with its metal's carbides, nitrides, oxides and phosphides free to grow and one atomic layer of the film within reach. Any carbon of its own can also become graphite, with no barrier, in a third such run, and in no other. In those three its own O, and its N except on a nitride, are crowded as its other fragments are. No other solid has a surface of its own, so the model can miss the growth of an oxide that ends a real window. The cycles ended sooner only where they repeated exactly, or were very slow to integrate. Any others are marked as still changing if their deposit varied by over 5% plus 0.005 atoms a nm² in the last 30, unless they swing. A swing's mean can depend on the time steps. The metal and each calculated compound of the film's two elements can grow, with no barrier to nucleation or to mixing, though a bare metal atom reaches a compound only through its pure solid, and one atomic layer of the earlier film can react in each cycle, or in the whole of a reactant's run by itself. Many windows rest on that depth. Bare foreign adatoms that are under 1e-20 a site name no solid, unless the face also holds islands of them, or bare carbon chains.", "crowding": "A fragment's binding weakens as in DFT's layers of it, or of one with the same two or more atoms other than H, and steeply beyond the densest, which a small cell can make too sharp for a large ligand. Any other, and NH3, is raised by the layer's spreading pressure times its van der Waals footprint, and if it's volatile by at most its binding. Any attraction in DFT's layers is left out, unless single atoms gather into islands. A gas with a calculated vapour pressure counts as volatile above 1e-4 Pa, a sharp switch that can itself start or stop the growth. Only this cycle's own layers lend their curves, so another cycle on this face may crowd the same fragment differently. A molecule that may lie on top of the layer takes almost no room, so one that evaporates slowly can pile up past a layer. A metal complex's saddle is raised as its reactants are, and any other by the mean of its two sides. There are no hydrogen bonds between unlike species, so NH3 and H2O are hindered too much. In 5678 of our rev-vdW-DF2 calculations of a fragment or a saddle in a layer of another, made after this rule was chosen, the mean rise was 0.52 eV, and 0.80 eV by this rule, whose mean error was 0.50 eV (77% of the rises' mean size). 40% of those layers were of O, CO, Cl or F, and 75% on pure metals. A full layer can jam, since a step's products need their whole size in it, which can give a false lack of growth. Growth can be very sensitive to those sizes: making one residue 7% smaller cut one cycle's a hundredfold, and giving fragments that differ only in H their own sizes, in place of one, moved some onsets by over 200 K, in several functionals alike. The model also assumes that H crowds only H, that bare metal atoms crowd only each other, that a co-reactant's own O, N, halogen, Si, B, Al or Zn species crowd only each other (but for O beside a halide or oxide precursor), and that all the rest crowd each other. In DFT's layers those groups do crowd each other. The assumption stands in for a real layer's defects and for reactions on top of it, so the groups' amounts can add up to more than a real face holds. One further run has a single group. Where a layer was calculated in two cells, and its lone fragment binds more strongly in the wider one than in the narrower, that gain is left out, as is any smaller repulsion."}, "checks_against_measurements": ["This model missed our pass mark against published processes (70% of each outcome right, and temperatures within 50 K, better than guessing their median and 75% in order). So did an earlier version, whose cases guided its changes. It ran at its own doses, on flat faces, and is fitted to no case, but wasn't built blind to any. Growth counted, self-limited or not, at any temperature that the paper tried, unless one foreign solid stayed favoured. The figures are rev-vdW-DF2's. Its new cases are too few for a pass. Of 6 processes that grew the metal, it grew it in 3, but all of those are just old cases with one more dose. In 6 that grew an oxide or a nitride, it grew no metal, but nothing else either. For 7 precursors, its temperatures of decomposition were a mean 219 K from the published ones (42% of the absolute temperature; +162 K with its sign), or 120 K (23%; +40 K) if their carbon can become graphite, against 85 K for guessing their median. Many of the published ones are only upper bounds, and one is disputed. On the old cases, which are no test of the changes, it grew the metal in 19 of the 24 that did (RPBE in 4, and rev-vdW-DF2 in 2 if every adsorbate crowds every other), and wrongly in 3 of the 11 that didn't. It was off by 78 K (16%; +58 K) in 18 lowest reported temperatures of growth, against 47 K for guessing, and by 267 K (50%; +255 K) in 8 of decomposition, or 126 K (24%; +37 K) with graphite, against 86 K. Temperatures outside 50 to 650 °C count as those ends, and without graphite 9 of the 15 precursors didn't decompose below 650 °C. Most of the processes that grew the metal burn the ligands of Ru, Rh or Ir, and none confirms the model's growth from a chloride, or of a silicide or an aluminide.", "The model also missed our pass mark on published processes for Co, Cu, Ni, Pt, W and four nitrides, with no silicide or aluminide among them. They were listed beforehand, but the model was then changed after runs on closely related cycles, and a few weren't calculated. In rev-vdW-DF2 it grew the metal in 13 of 15 that did (7 if every adsorbate crowds every other, and 4 in RPBE), though two of those were only a Cu precursor's own decomposition. The count stayed at 13 until more of nitrogen's steps were added, which made it 14, but that came after these results had been seen, so the gain is no test. It grew the metal in just 2 of 12 more that had been set aside as poorer tests. It grew a conducting nitride in 2 of 10 that did, and only from 450 °C. Of 28 that gave an oxide, another nitride or nothing, it wrongly grew the conductor in 11 (4 with that crowding), and nothing in 14. With O₂ or O₃ as the only co-reactant, all 12 processes of Co, Cu, Ni and W really gave oxides, but it gave the metal in 7. It was off by a mean 122 K (23% of the absolute temperature; +89 K with its sign) in 11 lowest reported temperatures of growth, most of all on the nitrides, against 79 K for guessing their median. In 11 temperatures of decomposition, many only bounds and none on Cu or Ni, it was off by 264 K (51%; +264 K), or 135 K (26%; +84 K) with graphite, against 66 K. Those figures count as 650 °C the 2 that didn't grow below that, and the 7 that didn't decompose (1 with graphite).", "Against the tabulated enthalpies of 26 whole reactions of 12 precursors (halides, carbonyls and RuO₄), for each molecule of precursor, the mean absolute error was 1.57 eV (47% of the mean size) in rev-vdW-DF2, 1.59 (47%) in r²SCAN+rVV10, 1.94 (57%) in optB88-vdW and 1.76 (52%) in RPBE. Every one was too far uphill in every method, so the methods' spread doesn't show this error. VASP repeated three of them in all but RPBE, and was a further 0.05 to 0.36 eV uphill (2% to 13% of the error). In rev-vdW-DF2, 93 differences between them of over 0.3 eV (5.1 on average) were 15% off, and 95% had the right sign. So rev-vdW-DF2 missed our pass mark (0.5 eV and 15%). For 3 that burn two precursors' ligands, the mean absolute error was 5.53 eV (8.9% of the mean size) in rev-vdW-DF2, 4.46 (7.1%) in r²SCAN+rVV10, 5.67 (9.1%) in optB88-vdW and 4.88 (7.8%) in RPBE. So rev-vdW-DF2 missed our pass mark (the same).", "Against 15 barriers of small molecules on Ru, Rh, Ir and NiAl, derived from measurements (three are those of functionals that match molecular beams, one of them RPBE), the mean absolute error was 0.41 eV (46% of the mean size) in rev-vdW-DF2, 0.50 (55%) in r²SCAN+rVV10, 0.35 (39%) in optB88-vdW and 0.16 (18%) in RPBE. On average rev-vdW-DF2 put the 7 from the gas 0.56 eV (77%) too low, the 5 splittings on the surface 0.29 eV (31%) too low and the 3 recombinations 0.28 eV (22%) too high. In rev-vdW-DF2, 29 differences between them of over 0.2 eV (0.87 on average) were 58% off, and 86% had the right sign. So rev-vdW-DF2 missed our pass mark (0.2 eV and 25%, with differences under 50% off and 85% right in sign). RPBE met it. Trends between faces are barely tested. No measured case had a halogen, a precursor or a large ligand, or was on Mo or a silicide.", "Against 9 binding energies of H, O and small molecules on Ru, Rh and Ir, derived from measurements, the mean absolute error was 0.33 eV (29% of the mean size) in rev-vdW-DF2, 0.49 (43%) in r²SCAN+rVV10, 0.33 (29%) in optB88-vdW and 0.29 (25%) in RPBE. In rev-vdW-DF2, all of them were too strong. RPBE's error is mostly that of NH₃ and two alkanes, which it binds too weakly or not at all. In rev-vdW-DF2, 7 differences between them of over 0.2 eV (0.61 on average) were 25% off, and 100% had the right sign. So rev-vdW-DF2 missed our pass mark (0.2 eV and 25%, with differences under 50% off and 85% right in sign). Trends between faces are barely tested. No measured case had a halogen, a precursor or a large ligand, or was on Mo or a compound."], "this_network": {"fragments": 68, "steps": {"with a saddle": 86, "with no saddle on their lowest proposed path": 6, "with an estimated top": 9, "dropped, since a fragment of theirs falls apart by itself": 2}, "layers": 13}, "how_steps_are_given": "Each functional's list is the reaction energy and the barrier (electronic, in eV), and log10 of the rate constant per second at 200, 300 and 400 °C. All are for the bare face, and count from reactants that lie apart, so crowding changes them. A rate is the constant times each reactant's coverage, and a landing's is for one site at its dose's pressure. The bonds and the prefactor are rev-vdW-DF2's, and the prefactor goes with the electronic barrier at 300 °C. The lists of fastest steps rank only scissions, chosen transfers and desorption, and not additions or most other reverse steps, which may be faster.", "cycle": {"simulation": "rev-vdW-DF2's at 400 °C", "outcome": "the cycles deposit an excess of the co-reactant's metal, with solid C favoured; the co-reactant by itself, from the clean face, goes on depositing its own metal", "route": "A closed route for one unit of film, which doesn't run at any useful rate. It's pieced together from the commonest steps in any of that simulation's cycles, with a preference for taking up a co-reactant and for ordinary by-products.", "net": {"reaction": "ZrCp2Cl2(g) + 17/3 Al(C2H5)3(g) → ZrAl3(s) + Al(C2H5)2Cp(g) + AlCp(g) + 2/3 AlCl3(g) + 15 C2H4(g) + 15/2 H2(g)", "electronic energy, and free energy at 200, 300 and 400 °C with each gas at 1 bar, in eV": {"rev-vdW-DF2": [15.17, 1.58, -0.79, -3.14], "r²SCAN+rVV10": [17.15, 3.56, 1.19, -1.16], "optB88-vdW": [15.48, 1.89, -0.49, -2.84], "RPBE": [13.12, -0.47, -2.84, -5.2]}, "agreement": "The functionals disagree on the sign at 300 °C, where they differ by up to 4.03 eV, or 304% of its mean size."}, "doses": [{"dose": "ZrCp2Cl2", "sum": "ZrCp2Cl2(g) + 5/3 Al* → AlCp(g) + Zr(Cp)* + 2/3 AlCl3(g)", "steps": [{"step": "ZrCp2Cl2(g) → ZrCp2Cl2*", "rev-vdW-DF2": [-0.99, 0.0, 3.7, 3.6, 3.6], "r²SCAN+rVV10": [-1.04, 0.0, 3.7, 3.6, 3.6], "optB88-vdW": [-1.1, 0.0, 3.7, 3.6, 3.6], "RPBE": [-0.01, 0.0, -1.2, -1.0, -0.8]}, {"step": "ZrCp2Cl2* → ZrCp2Cl* + Cl*", "rev-vdW-DF2": [-0.54, 7.6, 8.3, 8.9], "r²SCAN+rVV10": [-0.48, 0.43, 7.2, 8.0, 8.6], "optB88-vdW": [-0.5, 0.43, 7.3, 8.1, 8.6], "RPBE": [-0.3, 0.84, 2.8, 4.4, 5.5], "bonds_at_the_saddle": "Zr–Cl 3.39 Å", "log10_prefactor": 11.8}, {"step": "ZrCp2Cl* → ZrCpCl* + (Cp)*", "rev-vdW-DF2": [-0.26, 5.6, 6.9, 7.9], "r²SCAN+rVV10": [-0.31, 5.6, 6.9, 7.9], "optB88-vdW": [-0.16, 0.85, 4.6, 6.1, 7.2], "RPBE": [-0.22, 0.99, 3.1, 4.9, 6.1], "bonds_at_the_saddle": "Zr–C 3.18 Å", "log10_prefactor": 13.6}, {"step": "ZrCpCl* → Zr(Cp)* + Cl*", "rev-vdW-DF2": [-0.09, 0.53, 7.4, 8.4, 9.1], "r²SCAN+rVV10": [-0.06, 0.61, 6.6, 7.7, 8.5], "optB88-vdW": [-0.09, 0.52, 7.5, 8.5, 9.2], "RPBE": [-0.23, 0.46, 8.2, 9.0, 9.6], "bonds_at_the_saddle": "Zr–Cl 3.46 Å", "log10_prefactor": 13.0}, {"step": "Al* + (Cp)* → Al(Cp)*", "rev-vdW-DF2": [0.04, 0.65, 5.8, 7.0, 7.8], "r²SCAN+rVV10": [-0.01, 0.72, 5.1, 6.4, 7.3], "optB88-vdW": [0.07, 0.67, 5.6, 6.8, 7.7], "RPBE": [-0.08, 0.67, 5.6, 6.8, 7.7], "bonds_at_the_saddle": "Al–C 2.47 Å", "log10_prefactor": 12.7}, {"step": "Al(Cp)* → AlCp(g)", "rev-vdW-DF2": [1.79, 1.79, -2.1, 1.0, 3.2], "r²SCAN+rVV10": [2.12, 2.12, -5.6, -1.9, 0.7], "optB88-vdW": [1.7, 1.7, -1.2, 1.8, 3.8], "RPBE": [1.19, 1.19, 4.3, 6.3, 7.7], "log10_prefactor": 16.7}, {"step": "Al* + Cl* → AlCl*", "times": "2/3", "rev-vdW-DF2": [0.34, 0.62, 6.2, 7.3, 8.1], "r²SCAN+rVV10": [0.29, 0.7, 5.2, 6.5, 7.5], "optB88-vdW": [0.33, 0.59, 6.4, 7.5, 8.3], "RPBE": [0.24, 0.61, 6.2, 7.4, 8.2], "bonds_at_the_saddle": "Al–Cl 2.81 Å", "log10_prefactor": 12.7}, {"step": "AlCl* + Cl* → AlCl2*", "times": "2/3", "rev-vdW-DF2": [-0.1, 0.17, 10.8, 11.2, 11.4], "r²SCAN+rVV10": [-0.02, 0.27, 9.8, 10.3, 10.6], "optB88-vdW": [-0.12, 0.15, 11.0, 11.3, 11.5], "RPBE": [-0.02, 0.21, 10.3, 10.8, 11.0], "bonds_at_the_saddle": "Al–Cl 3.08 Å", "log10_prefactor": 12.6}, {"step": "AlCl2* + Cl* → AlCl3*", "times": "2/3", "rev-vdW-DF2": [0.02, 0.16, 10.7, 11.0, 11.2], "r²SCAN+rVV10": [-0.03, 0.16, 10.6, 10.9, 11.1], "optB88-vdW": [-0.02, 0.15, 10.8, 11.1, 11.3], "RPBE": [0.08, 0.23, 9.9, 10.3, 10.6], "bonds_at_the_saddle": "Al–Cl 2.97 Å", "log10_prefactor": 12.4}, {"step": "AlCl3* → AlCl3(g)", "times": "2/3", "rev-vdW-DF2": [2.21, 2.21, -6.4, -2.5, 0.3], "r²SCAN+rVV10": [2.31, 2.31, -7.4, -3.3, -0.4], "optB88-vdW": [2.2, 2.2, -6.2, -2.3, 0.4], "RPBE": [1.38, 1.38, 2.5, 4.9, 6.5], "log10_prefactor": 17.0}]}, {"dose": "Al(C2H5)3", "sum": "17/3 Al(C2H5)3(g) + Zr(Cp)* → ZrAl3(s) + Al(C2H5)2Cp(g) + 5/3 Al* + 15 C2H4(g) + 15/2 H2(g)", "steps": [{"step": "Al(C2H5)3(g) → Al(C2H5)3*", "times": "17/3", "rev-vdW-DF2": [-1.38, 0.0, 4.9, 4.8, 4.8], "r²SCAN+rVV10": [-1.54, 0.0, 4.9, 4.8, 4.8], "optB88-vdW": [-1.34, 0.0, 4.9, 4.8, 4.8], "RPBE": [-0.04, 0.0, -1.2, -1.1, -1.0]}, {"step": "Al(C2H5)3* → Al(C2H5)* + 2 C2H5*, with no saddle by assumption", "times": "17/3", "note": "Many starts of Al(C2H5)3* fell apart as they relaxed on the learned potential PET-MAD, so the simulation lets it split and rejoin with no saddle, beside any path that has one. DFT didn't test that.", "reaction_energy_eV": {"rev-vdW-DF2": -0.28, "r²SCAN+rVV10": -0.22, "optB88-vdW": -0.3, "RPBE": -0.72}}, {"step": "Zr(Cp)* → Zr(cyclo[CCHCHCHCH])* + H*", "rev-vdW-DF2": [0.56, 1.76, -4.6, -1.7, 0.4], "r²SCAN+rVV10": [0.59, 1.84, -5.6, -2.5, -0.3], "optB88-vdW": [0.58, 1.83, -5.4, -2.3, -0.1], "RPBE": [0.76, 1.98, -7.0, -3.6, -1.2], "bonds_at_the_saddle": "C–H 1.61 Å", "log10_prefactor": 13.8}, {"step": "Zr(cyclo[CCHCHCHCH])* → Zr* + cyclo[CCHCHCHCH]*", "rev-vdW-DF2": [1.69, 2.29, -10.9, -6.7, -3.7], "r²SCAN+rVV10": [1.77, 2.48, -12.9, -8.3, -5.1], "optB88-vdW": [1.63, 2.25, -10.5, -6.3, -3.4], "RPBE": [1.57, 2.3, -10.9, -6.7, -3.8], "bonds_at_the_saddle": "Zr–C 3.70 Å", "log10_prefactor": 13.5}, {"step": "Al(C2H5)* → Al* + C2H5*", "times": "14/3", "rev-vdW-DF2": [0.11, 0.77, 4.6, 6.0, 7.0], "r²SCAN+rVV10": [0.21, 0.85, 3.7, 5.2, 6.3], "optB88-vdW": [0.09, 0.79, 4.4, 5.8, 6.8], "RPBE": [0.19, 0.9, 3.2, 4.8, 6.0], "bonds_at_the_saddle": "Al–C 2.36 Å", "log10_prefactor": 12.8}, {"step": "C2H5* → C2H4* + H*", "times": "15", "rev-vdW-DF2": [0.09, 1.21, 1.1, 3.1, 4.6], "r²SCAN+rVV10": [0.12, 1.26, 0.6, 2.7, 4.2], "optB88-vdW": [0.08, 1.28, 0.4, 2.6, 4.1], "RPBE": [0.23, 1.35, -0.3, 1.9, 3.5], "bonds_at_the_saddle": "C–H 1.65 Å", "log10_prefactor": 13.8}, {"step": "cyclo[CCHCHCHCH]* + H* → (Cp)*", "rev-vdW-DF2": [-0.28, 0.95, 3.2, 4.9, 6.1], "r²SCAN+rVV10": [-0.3, 0.99, 2.8, 4.5, 5.8], "optB88-vdW": [-0.25, 1.07, 1.9, 3.8, 5.2], "RPBE": [-0.3, 1.12, 1.4, 3.4, 4.9], "bonds_at_the_saddle": "C–H 1.67 Å", "log10_prefactor": 13.2}, {"step": "Al(C2H5)* + (Cp)* → Al(C2H5)(Cp)*", "note": "Its lowest proposed path had no saddle. Any further barrier is the height of a pose on that path over the lowest one.", "rev-vdW-DF2": [0.27, 0.27, 9.6, 10.2, 10.6], "r²SCAN+rVV10": [0.35, 0.35, 8.8, 9.5, 10.0], "optB88-vdW": [0.25, 0.25, 9.8, 10.4, 10.7], "RPBE": [0.47, 0.47, 7.5, 8.4, 9.1], "log10_prefactor": 12.6}, {"step": "Al(C2H5)(Cp)* + C2H5* → Al(C2H5)2(Cp)*", "note": "Its lowest proposed path had no saddle. Any further barrier is the height of a pose on that path over the lowest one.", "rev-vdW-DF2": [0.24, 0.24, 9.4, 9.9, 10.3], "r²SCAN+rVV10": [0.16, 0.16, 10.2, 10.6, 10.9], "optB88-vdW": [0.26, 0.26, 9.1, 9.7, 10.1], "RPBE": [0.57, 0.57, 5.8, 7.0, 7.8], "log10_prefactor": 12.0}, {"step": "Al(C2H5)2(Cp)* → Al(C2H5)2Cp(g)", "rev-vdW-DF2": [1.45, 1.45, 4.0, 6.6, 8.4], "r²SCAN+rVV10": [1.55, 1.55, 2.9, 5.7, 7.6], "optB88-vdW": [1.41, 1.41, 4.4, 6.9, 8.7], "RPBE": [-0.16, 0.0, 13.0, 13.1, 13.1], "log10_prefactor": 19.3}, {"step": "C2H4* → C2H4(g)", "times": "15", "rev-vdW-DF2": [1.03, 1.03, 6.1, 7.9, 9.1], "r²SCAN+rVV10": [1.08, 1.08, 5.6, 7.5, 8.8], "optB88-vdW": [1.08, 1.08, 5.6, 7.5, 8.8], "RPBE": [0.55, 0.55, 11.2, 12.1, 12.8], "log10_prefactor": 17.0}, {"step": "2 H* → H2*", "times": "15/2", "note": "Its top is the highest of several saddles.", "rev-vdW-DF2": [0.5, 1.0, 2.9, 4.7, 6.0], "r²SCAN+rVV10": [0.6, 1.1, 1.8, 3.8, 5.2], "optB88-vdW": [0.48, 1.07, 2.1, 4.1, 5.5], "RPBE": [0.38, 1.03, 2.6, 4.5, 5.8], "bonds_at_the_saddle": "H–H 1.08 Å", "log10_prefactor": 13.5}, {"step": "H2* → H2(g)", "times": "15/2", "rev-vdW-DF2": [0.06, 0.06, 11.4, 11.4, 11.3], "r²SCAN+rVV10": [0.05, 0.05, 11.5, 11.4, 11.4], "optB88-vdW": [0.07, 0.07, 11.3, 11.3, 11.2], "RPBE": [-0.01, 0.0, 12.1, 11.9, 11.8], "log10_prefactor": 11.9}, {"step": "Zr* → Zr(s)", "reaction_energy_eV": {"rev-vdW-DF2": -0.55, "r²SCAN+rVV10": -0.43, "optB88-vdW": -0.56, "RPBE": -0.34}}, {"step": "2/3 Zr(s) + Al* → 1/3 Zr2Al3(s)", "times": "3/2", "reaction_energy_eV": {"rev-vdW-DF2": -0.89, "r²SCAN+rVV10": -1.02, "optB88-vdW": -0.87, "RPBE": -0.86}}, {"step": "1/3 Zr2Al3(s) + Al* → 2/3 ZrAl3(s)", "times": "3/2", "reaction_energy_eV": {"rev-vdW-DF2": -0.47, "r²SCAN+rVV10": -0.51, "optB88-vdW": -0.44, "RPBE": -0.42}}]}]}, "competing_reactions": {"fastest_steps_of_each_reactant_and_ligand": {"ZrCp2Cl2*": [{"step": "ZrCp2Cl2* → ZrCp2Cl2(g)", "rev-vdW-DF2": [0.99, 0.99, 7.5, 9.1, 10.3], "r²SCAN+rVV10": [1.04, 1.04, 6.9, 8.7, 9.9], "optB88-vdW": [1.1, 1.1, 6.3, 8.2, 9.5], "RPBE": [0.01, 0.01, 13.0, 13.1, 13.1], "log10_prefactor": 17.8}, {"step": "ZrCp2Cl2* → ZrCp2Cl* + Cl*", "values": "as above"}, {"step": "ZrCp2Cl2* + Al(C2H5)3* → ZrCp2Cl* + Al(C2H5)3Cl*", "rev-vdW-DF2": [-0.05, 0.64, 6.7, 7.9, 8.7], "r²SCAN+rVV10": [0.1, 0.82, 4.8, 6.3, 7.4], "optB88-vdW": [-0.19, 0.43, 8.9, 9.7, 10.3], "RPBE": [-0.22, 0.7, 6.0, 7.3, 8.3], "bonds_at_the_saddle": "Zr–Cl 3.24 Å, Cl–Al 3.87 Å", "log10_prefactor": 13.5}], "Al(C2H5)3*": [{"step": "Al(C2H5)3* → Al(C2H5)* + 2 C2H5*", "note": "In DFT further bonds parted beyond its top. No minimum was found for Al(C2H5)2*, whose pieces stand for it.", "rev-vdW-DF2": [-0.28, 0.05, 12.2, 12.3, 12.4], "r²SCAN+rVV10": [-0.22, 0.02, 12.6, 12.6, 12.6], "optB88-vdW": [-0.3, 0.04, 12.4, 12.4, 12.5], "RPBE": [-0.72, 0.06, 12.2, 12.3, 12.4], "bonds_at_the_saddle": "Al–C 2.21 Å", "log10_prefactor": 12.8}, {"step": "ZrCp2Cl2* + Al(C2H5)3* → ZrCp2Cl* + Al(C2H5)3Cl*", "values": "as above"}, {"step": "Al(C2H5)3* → Al(C2H5)3(g)", "rev-vdW-DF2": [1.38, 1.38, 4.8, 7.2, 8.9], "r²SCAN+rVV10": [1.54, 1.54, 3.1, 5.8, 7.7], "optB88-vdW": [1.34, 1.34, 5.3, 7.6, 9.2], "RPBE": [0.04, 0.04, 13.0, 13.1, 13.1], "log10_prefactor": 19.4}], "(Cp)*": [{"step": "(Cp)* → cyclo[CCHCHCHCH]* + H*", "rev-vdW-DF2": [0.28, 1.22, 1.5, 3.5, 4.9], "r²SCAN+rVV10": [0.3, 1.29, 0.8, 2.9, 4.4], "optB88-vdW": [0.25, 1.32, 0.5, 2.7, 4.2], "RPBE": [0.3, 1.41, -0.5, 1.8, 3.4], "bonds_at_the_saddle": "C–H 1.67 Å", "log10_prefactor": 14.2}], "C2H5*": [{"step": "C2H5* → C2H4* + H*", "values": "as above"}, {"step": "C2H5* → CH3CH* + H*", "rev-vdW-DF2": [-0.12, 1.24, 0.8, 2.8, 4.3], "r²SCAN+rVV10": [-0.13, 1.25, 0.6, 2.7, 4.1], "optB88-vdW": [-0.12, 1.31, 0.0, 2.2, 3.7], "RPBE": [0.02, 1.38, -0.7, 1.6, 3.2], "bonds_at_the_saddle": "C–H 1.69 Å", "log10_prefactor": 13.7}, {"step": "C2H5* → CH2* + CH3*", "rev-vdW-DF2": [-0.31, 1.77, -4.9, -1.7, 0.5], "r²SCAN+rVV10": [-0.35, 1.83, -5.5, -2.2, 0.1], "optB88-vdW": [-0.35, 1.78, -5.0, -1.8, 0.5], "RPBE": [-0.27, 1.83, -5.5, -2.2, 0.1], "bonds_at_the_saddle": "C–C 2.30 Å", "log10_prefactor": 13.8}]}, "the_precursor_alone": {"about": "One dose and purge of the precursor on the clean face at 400 °C, in rev-vdW-DF2's simulation.", "gases_given_off_less_taken_up_per_nm2": {"H2(g)": 2.9, "ZrCp2Cl2(g)": -1.2, "ZrCl4(g)": 0.48, "AlCl(g)": 0.31, "AlCl3(g)": 0.083, "AlCp(g)": 0.035, "C2H2(g)": 0.018}, "left_on_each_nm2": {"C*": 0.94, "cyclo[CCCHCHCH]*": 0.69, "CCHCHCC*": 0.6, "C2*": 0.56, "Zr(cyclo[CCHCHCHCH])*": 0.43, "Zr(Cp)*": 0.29}, "one_of_its_routes": "ZrCp2Cl2(g) → 1/2 Zr(Cp)* + 1/2 ZrCl4(g) + 3/2 cyclo[CCCHCHCH]* + 3/2 H2(g)", "steps": [{"step": "ZrCp2Cl2(g) → ZrCp2Cl2*", "values": "as above"}, {"step": "ZrCp2Cl2* → ZrCp2Cl* + Cl*", "values": "as above"}, {"step": "ZrCp2Cl* → ZrCpCl* + (Cp)*", "values": "as above"}, {"step": "ZrCpCl* → Zr(Cp)* + Cl*", "times": "1/2", "values": "as above"}, {"step": "ZrCpCl* → ZrCl* + (Cp)*", "times": "1/2", "note": "Its top is the highest of several saddles.", "rev-vdW-DF2": [1.12, 1.74, -4.5, -1.3, 0.9], "r²SCAN+rVV10": [1.22, 1.88, -6.0, -2.5, -0.1], "optB88-vdW": [1.08, 1.68, -3.8, -0.8, 1.4], "RPBE": [0.94, 1.55, -2.5, 0.3, 2.3], "bonds_at_the_saddle": "Zr–C 4.04 Å", "log10_prefactor": 14.0}, {"step": "(Cp)* → cyclo[CCHCHCHCH]* + H*", "times": "3/2", "values": "as above"}, {"step": "cyclo[CCHCHCHCH]* → cyclo[CCCHCHCH]* + H*", "times": "3/2", "rev-vdW-DF2": [-0.02, 0.97, 3.9, 5.4, 6.5], "r²SCAN+rVV10": [-0.03, 0.94, 4.2, 5.6, 6.7], "optB88-vdW": [0.04, 1.06, 2.9, 4.6, 5.8], "RPBE": [0.32, 1.26, 0.8, 2.8, 4.3], "bonds_at_the_saddle": "C–H 1.59 Å", "log10_prefactor": 14.0}, {"step": "ZrCl* + Cl* → ZrCl2*", "times": "1/2", "rev-vdW-DF2": [-0.1, 0.6, 6.4, 7.6, 8.3], "r²SCAN+rVV10": [-0.11, 0.66, 5.8, 7.0, 7.9], "optB88-vdW": [-0.1, 0.59, 6.5, 7.6, 8.4], "RPBE": [0.0, 0.65, 6.0, 7.2, 8.0], "bonds_at_the_saddle": "Zr–Cl 3.36 Å", "log10_prefactor": 12.8}, {"step": "ZrCl2* + Cl* → ZrCl3*", "times": "1/2", "rev-vdW-DF2": [0.16, 0.55, 6.2, 7.3, 8.0], "r²SCAN+rVV10": [0.21, 0.63, 5.4, 6.6, 7.4], "optB88-vdW": [0.16, 0.54, 6.3, 7.4, 8.1], "RPBE": [0.35, 0.72, 4.5, 5.9, 6.8], "bonds_at_the_saddle": "Zr–Cl 3.37 Å", "log10_prefactor": 12.2}, {"step": "ZrCl3* + Cl* → ZrCl4*", "times": "1/2", "rev-vdW-DF2": [-0.47, 0.5, 7.4, 8.4, 9.0], "r²SCAN+rVV10": [-0.55, 0.57, 6.6, 7.7, 8.5], "optB88-vdW": [-0.49, 0.46, 7.9, 8.7, 9.3], "RPBE": [-0.35, 0.46, 7.9, 8.7, 9.3], "bonds_at_the_saddle": "Zr–Cl 5.70 Å", "log10_prefactor": 12.8}, {"step": "ZrCl4* → ZrCl4(g)", "times": "1/2", "rev-vdW-DF2": [2.44, 2.44, -7.7, -3.3, -0.3], "r²SCAN+rVV10": [2.6, 2.6, -9.4, -4.8, -1.6], "optB88-vdW": [2.44, 2.44, -7.7, -3.3, -0.3], "RPBE": [1.11, 1.11, 6.5, 8.4, 9.7], "log10_prefactor": 18.1}, {"step": "2 H* → H2*", "times": "3/2", "values": "as above"}, {"step": "H2* → H2(g)", "times": "3/2", "values": "as above"}]}, "by_thermodynamics": {"about": "Each reactant's most favourable overall reaction by itself or with the film, whatever its rate, among the calculated solids and this network's gases, by rev-vdW-DF2's free energy at 300 °C.", "ZrCp2Cl2": {"reaction": "38/13 ZrAl3(s) + ZrCp2Cl2(g) → 2.026 Al4C3(s) + 2/3 AlCl3(s) + 51/13 ZrC(s) + 5 H2(g)", "electronic energy, and free energy at 200, 300 and 400 °C with each gas at 1 bar, in eV": {"rev-vdW-DF2": [-3.71, -6.66, -7.0, -7.36], "r²SCAN+rVV10": [-4.16, -7.1, -7.44, -7.8], "optB88-vdW": [-5.11, -8.06, -8.4, -8.76], "RPBE": [0.45, -2.49, -2.83, -3.19]}, "agreement": "The functionals agree on the sign at 300 °C, where they differ by up to 5.57 eV, or 87% of its mean size."}, "Al(C2H5)3": {"reaction": "21/13 ZrAl3(s) + Al(C2H5)3(g) → 19/13 Al4C3(s) + 21/13 ZrC(s) + 15/2 H2(g)", "electronic energy, and free energy at 200, 300 and 400 °C with each gas at 1 bar, in eV": {"rev-vdW-DF2": [-0.18, -4.79, -5.42, -6.08], "r²SCAN+rVV10": [-0.14, -4.76, -5.39, -6.04], "optB88-vdW": [-0.89, -5.51, -6.14, -6.79], "RPBE": [2.31, -2.31, -2.94, -3.59]}, "agreement": "The functionals agree on the sign at 300 °C, where they differ by up to 3.20 eV, or 64% of its mean size."}}, "decomposition_in_the_gas": {"method": "Single points in Gaussian bases in our DFT code, on PBE0-D3(BJ) structures, for the single steps that a search with the learned potential OrbMol-v2 found likeliest. Saddles have transition-state theory's rates, and bonds that break without one a ceiling, from rejoining at every collision. The rates are for 10 Pa of the vapour in 100 Pa of N2, and are forward ones alone, so less is lost where the products rejoin. Surfaces, chains and routes of several steps aren't counted, and can be far faster. Against 5 measured rates of silanes' and aluminium alkyls' eliminations at high pressure, the rates were off by a mean factor of 18.1 in ωB97M-V, 19.8 in PBE0-D3(BJ) and 86.0 in r²SCAN-D4. As free-energy barriers, in ωB97M-V, 8 differences between them of over 0.2 eV (0.68 on average) were 29% off, and 100% had the right sign. So ωB97M-V missed our pass mark (tenfold, with differences under 50% off and 85% right in sign). No transition metal's rate was checked, nor the slowing at low pressure. These rates aren't in the simulation.", "ZrCp2Cl2": {"fastest_at_400_°C": "ZrCp2Cl2 → ZrCpCl2 + Cp", "log10 of a ceiling on the calculated channels' forward rate per second at 200, 300 and 400 °C": {"ωB97M-V": [-19.7, -12.6, -7.7], "PBE0-D3(BJ)": [-18.7, -11.8, -7.0], "r²SCAN-D4": [-17.4, -10.7, -6.1], "ωB97M(2)": [-21.2, -13.9, -8.8]}}, "Al(C2H5)3": {"fastest_at_400_°C": "Al(C2H5)3 → AlH(C2H5)2 + C2H4", "log10 of the calculated channels' forward rate per second at 200, 300 and 400 °C": {"ωB97M-V": [-1.5, 1.0, 2.8], "PBE0-D3(BJ)": [-0.8, 1.6, 3.3], "r²SCAN-D4": [0.5, 2.6, 4.2], "ωB97M(2)": [-2.0, 0.6, 2.4], "CCSD(T)": [-1.8, 0.8, 2.6]}}}}, "simulated_growth": {"about": "Simulated every 25 °C. Growth is the metal's atoms a nm² in the last cycle, and counts from 0.15. It's unlimited, as in chemical vapour deposition, if it's over 30 or if a dose of the precursor by itself still deposits over a quarter as much after 200 to 1,900 s of it, on the shared steps, which lack any traps or routes that this cycle's add. That deposit may then still be changing, by tenfold or more. What one reactant deposits otherwise is named at about that share, and etching is a net loss of the metal. Such rates assume an endless supply of gas. Self-limited growth needn't be saturated, since the cycle may clear the residues that stop a reactant by itself. A window is where growth is self-limited, the metal's share of the deposit is within 9 at.% of the film's, the precursor doesn't go on depositing with its residues, and no foreign solid is named. One is named only if it's favoured at the end of every dose (in unlimited growth, of the precursor's), among the elements and the incomplete set of compounds, nearly all binary, that were calculated. The face also has to hold over one atom a nm² of each of its foreign elements, even if only in whole ligands, so a solid may be favoured within a window too. Of several, the one that gains most for each of its atoms is named, though another may be more stable. All four functionals put every checked deposition from a halide, a carbonyl or RuO4 too far uphill, by about half of its enthalpy's mean size, so a lack of growth, or etching, may be false even where they agree.", "doubt": "The precursor's carbon has no sink in the model's main runs, so any that stays shuts the face, and limits the growth by assumption. A lack of deposition by the precursor alone, or a window's upper end, is therefore no sign that it's stable. In the other limit, if its carbon can also become graphite with no barrier, which may be too easy, the precursor alone first goes on depositing at 375 °C in rev-vdW-DF2. Only bare C atoms and chains become graphite, so any other fragments can jam the face, and delay that by over 100 K.", "rev-vdW-DF2": {"outcomes": {"50 to 125 °C": "no growth of ZrAl3, with solid ZrC favoured", "150 to 300 °C": "no growth of ZrAl3, with solid C favoured", "325 °C": "no growth of ZrAl3, with solid C favoured; the co-reactant by itself, from the clean face, goes on depositing its own metal", "350 to 650 °C": "the cycles deposit an excess of the co-reactant's metal, with solid C favoured; the co-reactant by itself, from the clean face, goes on depositing its own metal"}, "°C": [100, 150, 200, 250, 300, 350, 400], "Zr in a cycle": [0, 0, 0, 0, 0, 0, 0], "Al in a cycle": [0, 0, 0, 0, 0.24, 2.7, 26], "Zr from the precursor alone, with no sink for its carbon": [0, 0, 0, 0, 0, 0, 0], "Zr from the precursor alone, if its residues can form solids, and its carbon graphite, with no barrier": [0, 0, 0, 0, 0, 0.055, 0.4], "atoms from Al(C2H5)3 alone, in one dose after a long exposure of the clean face": [0, 0, 0.007, 0, 0.099, 2.1, 26], "still_changing_in_the_last_cycle": "275 °C", "C left in broken ligands by its first dose": [1.2, 5.5, 6.1, 6.3, 7.2, 9.8, 11], "at_325_°C_where_the_cycles_give_no_growth": {"left_on_each_nm2": {"Al*": 10, "cyclo[CCCHCHCH]*": 2.3, "Al(C2H5)*": 0.93, "Zr(Cp)*": 0.47}, "most_limiting_step": "The face is still slowly filling with C, of which the doses remove less than they bring."}}, "r²SCAN+rVV10": {"outcomes": {"50 to 200 °C": "no growth of ZrAl3, with solid ZrC favoured", "225 to 300 °C": "no growth of ZrAl3, with solid C favoured", "325 °C": "no growth of ZrAl3, with solid C favoured; the co-reactant by itself, from the clean face, goes on depositing its own metal", "350 to 650 °C": "the cycles deposit an excess of the co-reactant's metal, with solid C favoured; the co-reactant by itself, from the clean face, goes on depositing its own metal"}, "°C": [100, 150, 200, 250, 300, 350, 400], "Zr in a cycle": [0, 0, 0, 0, 0, 0, 0], "Al in a cycle": [0, 0, 0, 0, 0.14, 1.4, 12], "Zr from the precursor alone, with no sink for its carbon": [0, 0, 0, 0, 0, 0, 0.0058], "Zr from the precursor alone, if its residues can form solids, and its carbon graphite, with no barrier": [0, 0, 0, 0, 0, 0, 0.072], "atoms from Al(C2H5)3 alone, in one dose after a long exposure of the clean face": [0, 0, 0, 0, 0.11, 1.3, 14], "still_changing_in_the_last_cycle": "275 °C", "C left in broken ligands by its first dose": [0.13, 3.9, 5.9, 5.7, 5.8, 6.6, 8.4], "at_325_°C_where_the_cycles_give_no_growth": {"left_on_each_nm2": {"Al*": 6.4, "Al(C2H5)*": 1.4, "cyclo[CCCHCHCH]*": 1.2, "Zr(cyclo[CCHCHCHCH])(Cp)*": 0.77}, "most_limiting_step": "Zr(cyclo[CCHCHCHCH])(Cp)* + H* → ZrCp2*, in the dose and purge of Al(C2H5)3. Its barrier on the bare face is 1.34 eV. Made ten times faster both ways, it raises the growth a few cycles later from 1e-08 to 3.3e-07, the most of 43 tried that pile up no residue. Over the last 20 of 200 more cycles the mean growth is 3.9e-07 with that haste, and 1e-08 without."}}, "optB88-vdW": {"outcomes": {"50 to 125 °C": "no growth of ZrAl3, with solid ZrC favoured", "150 to 275 °C": "no growth of ZrAl3, with solid C favoured", "300 °C": "no growth of ZrAl3, with solid C favoured; the co-reactant by itself, from the clean face, goes on depositing its own metal", "325 to 650 °C": "the cycles deposit an excess of the co-reactant's metal, with solid C favoured; the co-reactant by itself, from the clean face, goes on depositing its own metal"}, "°C": [100, 150, 200, 250, 300, 350, 400], "Zr in a cycle": [0, 0, 0, 0, 0, 0, 0], "Al in a cycle": [0, 0, 0, 0, 0.28, 3.7, 38], "Zr from the precursor alone, with no sink for its carbon": [0, 0, 0, 0, 0, 0.0059, 0], "Zr from the precursor alone, if its residues can form solids, and its carbon graphite, with no barrier": [0, 0, 0, 0, 0, 0.03, 0.0065], "atoms from Al(C2H5)3 alone, in one dose after a long exposure of the clean face": [0, 0, 0, 0, 0.19, 3.8, 43], "still_changing_in_the_last_cycle": "275 °C", "C left in broken ligands by its first dose": [0.13, 2.6, 5.8, 6.4, 7.2, 9.2, 9.5], "at_300_°C_where_the_cycles_give_no_growth": {"left_on_each_nm2": {"Al*": 13, "cyclo[CCCHCHCH]*": 1.6, "C*": 0.63, "Al(C2H5)*": 0.59}, "most_limiting_step": "2 H* → H2*, in the dose and purge of Al(C2H5)3. Its barrier on the bare face is 1.07 eV. Made ten times faster both ways, it raises the growth a few cycles later from 2.8e-07 to 1.9e-06, the most of 8 tried that pile up no residue. Over the last 20 of 200 more cycles the mean growth is 2e-06 with that haste, and 2.8e-07 without."}}, "RPBE": {"outcomes": {"50 to 125 °C": "no growth of ZrAl3, with solid ZrC favoured", "150 to 225 °C": "no growth of ZrAl3, with solid C favoured", "250 °C": "no growth of ZrAl3, with solid C favoured; the co-reactant by itself, from the clean face, goes on depositing its own metal", "275 °C": "the cycles deposit an excess of the co-reactant's metal, with solid C favoured; the co-reactant by itself, from the clean face, goes on depositing its own metal", "300 to 650 °C": "the cycles deposit an excess of the co-reactant's metal; the co-reactant by itself, from the clean face, goes on depositing its own metal"}, "°C": [100, 150, 200, 250, 300, 350, 400], "Zr in a cycle": [0, 0, 0, 0, 0, 0, 0], "Al in a cycle": [0, 0, 0, 0.79, 3.5, 6.6, 8.3], "Zr from the precursor alone, with no sink for its carbon": [0, 0, 0, 0, 0, 0, 0], "Zr from the precursor alone, if its residues can form solids, and its carbon graphite, with no barrier": [0, 0, 0, 0, 0, 0, 0], "atoms from Al(C2H5)3 alone, in one dose after a long exposure of the clean face": [0, 0, 0, 0.62, 3.5, 6.6, 8.3], "still_changing_in_the_last_cycle": "225 °C", "C left in broken ligands by its first dose": [0, 0, 0, 0, 0, 0, 0], "at_250_°C_where_the_cycles_give_no_growth": {"left_on_each_nm2": {"Al*": 12, "CH2*": 4.7, "Al(C2H5)*": 0.6}}}, "rev-vdW-DF2, if every adsorbate crowds every other": {"50 to 150 °C": "no growth of ZrAl3, with solid ZrC favoured", "175 to 225 °C": "no growth of ZrAl3, with solid C favoured", "250 to 300 °C": "no growth of ZrAl3, with solid C favoured; the co-reactant by itself, from the clean face, goes on depositing its own metal", "325 to 475 °C": "the cycles deposit an excess of the co-reactant's metal, with solid C favoured; the co-reactant by itself, from the clean face, goes on depositing its own metal", "500 to 650 °C": "the cycles deposit an excess of the co-reactant's metal, off the film's composition, with solid C favoured; the co-reactant by itself, from the clean face, goes on depositing its own metal"}, "rev-vdW-DF2, if a metal atom can join or leave the film with one halogen, as at a kink": {"50 to 125 °C": "no growth of ZrAl3, with solid ZrC favoured", "150 to 300 °C": "no growth of ZrAl3, with solid C favoured", "325 °C": "no growth of ZrAl3, with solid C favoured; the co-reactant by itself, from the clean face, goes on depositing its own metal", "350 to 650 °C": "the cycles deposit an excess of the co-reactant's metal, with solid C favoured; the co-reactant by itself, from the clean face, goes on depositing its own metal"}}, "one_simulated_cycle": {"about": "Cycle 100 of rev-vdW-DF2's simulation at 400 °C, on each nm². Only the largest amounts are given.", "doses": [{"dose": "ZrCp2Cl2", "gases_given_off_less_taken_up": {"H2(g)": 0.15, "C2H4(g)": 0.0074}, "left_after_its_purge": {"Al*": 10, "CCHCHCC*": 1.3, "cyclo[CCCHCHCH]*": 0.74, "C*": 0.71, "C2*": 0.5, "Zr(cyclo[CCHCHCHCH])*": 0.46}, "change_in_solids": {"Al(s)": 0.045}}, {"dose": "Al(C2H5)3", "gases_given_off_less_taken_up": {"H2(g)": 66, "C2H4(g)": 59, "Al(C2H5)3(g)": -30, "C2H2(g)": 15, "Al(C2H5)2Cp(g)": 2.2, "AlCp(g)": 1.5, "C2H6(g)": 0.64}, "left_after_its_purge": {"Al*": 10, "cyclo[CCCHCHCH]*": 1.1, "CCHCHCC*": 1.1, "C*": 0.54, "Zr(cyclo[CCHCHCHCH])*": 0.38, "C2*": 0.3}, "change_in_solids": {"Al(s)": 26}}]}, "simulated_window_up_to_400_°C": {"rev-vdW-DF2": "none", "r²SCAN+rVV10": "none", "optB88-vdW": "none", "RPBE": "none", "agreement": "No functional has one.", "rev-vdW-DF2, if every adsorbate crowds every other": "none", "rev-vdW-DF2, if a metal atom can join or leave the film with one halogen, as at a kink": "none"}}